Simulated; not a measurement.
{"formula": "Ca4GeP4", "space_group": "P4_2/nmc", "property": "point defect", "of": {"defect": "La on Ca's site"}, "method": {"name": "HSE06 supercell at one k-point, with the atoms held where r²SCAN left them after a search in PBEsol, and corrected for its size", "program": "VASP 6.6.1, with our DFT code for the band gap and the permittivities, and pydefect 0.10.1 for the correction"}, "notes": ["Only the nearest neighbours are listed, so longer bonds may be left out.", "A shallow level's depth isn't the hybrid's own, since the model takes its mass and permittivity from the study in r²SCAN."], "caution": "Some of these results are doubtful; see the notes after them.", "values": {"host_band_gap_eV": 0.81, "stable_charges": [1, 0], "further_charges_may_be_stable": true, "transition_levels": [{"charges": "+1/0", "above_valence_band_eV": 0.78, "below_conduction_band_eV": 0.03, "kind": "shallow donor"}]}, "structure": {"origin_choice": 2, "cell": {"a": 8.295, "c": 6.191}, "sites": [["Ca", "8g", 0.25, 0.0184, 0.5696], ["Ge", "2a", 0.75, 0.25, 0.75], ["P", "8g", 0.25, 0.517, 0.0369]], "relaxed_in": "r²SCAN", "starting_structure": "a calculated one from the Alexandria database"}, "ground_state": {"method": "r²SCAN", "program": "our DFT code", "energy_above_hull_meV_per_atom": 26, "magnetic_order": "none"}, "notes_on_the_results": {"notes": ["Charges from +1 to −1 were calculated, in a supercell of 54 atoms whose images lie 10.4 Å apart. There, at one mean-value k-point, away from Γ, VASP relaxed ten defect structures with PBEsol, and then, with r²SCAN, the best at each charge that the defect held. A relaxation stops, often at its first step in the second functional, once it is predicted to gain under 4 meV more in the first or 8 meV in the second, and that gain is counted. One that runs out of steps may have up to 50 meV left. The size correction (after Kumagai and Oba) uses a static permittivity of 15.6 to 17.4 by axis, from our DFT code's perturbation theory with r²SCAN. That functional gives this crystal a direct gap of only 0.42 eV, so the permittivity is a rough one, from a coarse k-mesh that avoids the points of high symmetry.", "VASP then ran HSE06 on two of the defect's structures and on the perfect cell, with the atoms held. Those are the states that were stable in r²SCAN or might become so, with any other spin that lay lowest in PBEsol but that neither of the two could hold, and the hybrid hasn't tested any other charge. The valence-band top is the perfect cell's highest level, moved by r²SCAN's step from its k-point to the true top, and the gap of 0.8 eV is HSE06's by our DFT code.", "As the Fermi level rises through the gap, the defect's charge goes from +1 to 0. (+1/0) is shallow: no deeper state of its electron was found, and a hydrogen-like model with a calculated band mass of 0.52 free-electron masses binds it by roughly 0.027 eV. No negative state was found to be stable in the gap.", "Counting from the valence-band top, the study from r²SCAN's energies, in the same gap, has (+1/0) shallow, about 0.027 eV from the conduction-band bottom by a hydrogen-like model.", "At a charge of +1, it has 6 P at 2.92 to 3.23 Å and 1 Ge at 3.04 Å, where Ca had 6 P at 2.91 to 3.31 Å and 1 Ge at 2.98 Å.", "Where La has a partly filled d or f shell, its levels are less sure, since its structures and spins come from semilocal functionals, and a hybrid too can misplace such a shell. At a charge of −1 the extra electrons spread widely from each of the search's usual starting structures that settled in PBEsol, whose conduction band lies too low. So four distorted starting structures were relaxed again at a k-point where that band lies 0.66 eV higher. None gave a settled structure with those electrons localised in the gap. A DX centre isn't ruled out.", "The remaining notes are on the crystal's structure and ground state.", "The crystal lies 26 meV per atom above another structure of this formula, one built by analogy with a form of Ca₄SiP₄, in space group P-43n.", "In r²SCAN, a gap as narrow as this crystal's is often half the real one, or less."], "on_the_method": {"known_error": "Twenty donors' levels were 0.13 eV from measured ones on average, but the eight deeper than 0.1 eV were 0.3 off and the worst 1.2."}}, "run_times": {"this_property": ["Our DFT code, r²SCAN single point (18 atoms, 24 k-points): 12 s on 4 vCPUs (AMD EPYC).", "Our DFT code, HSE06 single point with band energies (18 atoms, 54 k-points, bands at 2 k-points): 2.9 min on 16 vCPUs (AMD EPYC).", "Our DFT code, r²SCAN single point with band energies (18 atoms, 54 k-points, bands at 4 k-points): 13 s on 4 vCPUs (AMD EPYC).", "Our DFT code, r²SCAN DFPT permittivity and Born charges with their ground state (18 atoms, 36 k-points): 2.4 min on 16 vCPUs (AMD EPYC).", "Our DFT code, r²SCAN DFPT Γ-point phonons with their ground state (18 atoms, 36 k-points): 11 min on 16 vCPUs (AMD EPYC).", "pydefect, finite-size charge corrections, 10 runs: 2 s each on 4 vCPUs, summing to 20 s.", "Its runs, timed or not, include those on the perfect crystal, and the semilocal search for the defect's structures."]}}